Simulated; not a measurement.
{"formula": "Cr2GeC", "space_group": "P6_3/mmc", "property": "a calculation that gave no result", "of": {"calculation": "small strains"}, "method": {"name": "small strains, for the crystal as relaxed in r²SCAN", "program": "The DFT code for the ground state"}, "notes": ["The remaining notes are on the crystal's structure and ground state.", "r²SCAN can give a metal moments that are too large, or that the real one lacks, and can choose the wrong order."], "structure": {"cell": {"a": 3.024, "c": 12.039}, "sites": [["Cr", "4f", "1/3", "2/3", 0.585], ["Ge", "2c", "1/3", "2/3", 0.25], ["C", "2a", 0, 0, 0]], "relaxed_in": "r²SCAN", "starting_structure": "a calculated one from the Materials Project"}, "ground_state": {"method": "r²SCAN", "program": "dft", "energy_above_hull_meV_per_atom": 0, "magnetic_order": "antiferromagnetic"}, "notes_on_the_results": {"notes": ["A strained cell's electrons did not reach self-consistency."]}, "run_times": {"this_calculation": ["r²SCAN relaxation in a fixed cell for the elastic constants (8 atoms, 2,904 k-points, spin-polarised, 3 steps): 1.7 min on 16 vCPUs (AMD EPYC).", "r²SCAN relaxation in a fixed cell for the elastic constants, with its SCF unconverged, 4 runs (8 atoms, 2,904 k-points, spin-polarised, 1 step): 4.8 to 12 min each on 16 vCPUs (AMD EPYC), summing to 29 min.", "Together these used 8.2 vCPU-hours."]}}